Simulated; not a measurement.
{"formula": "LuTc2", "space_group": "P6_3/mmc", "property": "optical response and colour of a metal", "method": {"name": "r²SCAN", "program": "dft", "known_error": "In our tests on 21 metals, its reflectance near 633 nm missed the measured one by 4 percentage points in the median, but by 19 to 28 in copper, TiN and AuAl₂, and in an earlier test by 38 in VN."}, "notes": ["The spectrum is that of independent particles, without local fields or spin–orbit coupling. The free electrons' damping isn't calculated, but taken as 0.1 eV. The transitions between bands are smeared by 0.1 eV, and their lifetimes, which would smooth peaks and dips, are left out.", "A reflectance is a flat surface's at normal incidence, and the colour is that of its mirror reflection in daylight. They and ε are means over polarisations. The film is free-standing and has that mean ε, and the sunlight is AM1.5G. The sphere is far smaller than the wavelength, and a value for a range is a mean over photon energy.", "The lowest plasmon is taken as the first energy at which ε₁ rises through zero with an ε₂ under 2, or under 5 if that zero is sharp. The strongest peak of energy loss can lie far higher. Over 8 eV ε₁ often grazes zero, so the plasmon can be many eV wide, and another zero could have counted. Its energy hasn't been tested against measurement."], "structure": {"cell": {"a": 5.285, "c": 8.74}, "sites": [["Lu", "4f", "1/3", "2/3", 0.0628], ["Tc", "2a", 0, 0, 0], ["Tc", "6h", 0.8283, 0.6566, 0.25]], "relaxed_in": "r²SCAN", "starting_structure": "a calculated one from the Materials Project"}, "values": {"unscreened_plasma_energy_of_free_electrons_eV": 4.27, "polarisation_of_plasmon_and_onset": "none, as they are those of the mean ε", "lowest_plasmon_eV": 10.26, "interband_onset_eV": null, "reflectance_percent": {"450 nm": 60, "550 nm": 63, "633 nm": 67, "650 nm": 68}, "permittivity_at_633_nm": {"ε1": -9.9, "ε2": 31}, "interband_ε2": {"0.5 eV": 86, "0.75 eV": 78, "1 eV": 64, "1.25 eV": 49, "1.5 eV": 42, "2 eV": 29, "3 eV": 18, "5 eV": 8.6}, "plasmonic_quality_−ε1/ε2_at_633_nm": 0.32, "colour_CIELAB": {"L*": 83, "a*": 2, "b*": 3, "C*": 3}, "sunlight_absorbed_by_an_opaque_piece_percent": 33, "daylight_through_a_10_nm_film_percent": 16, "width_of_hyperbolic_range_eV": 0.0, "absorption_of_a_small_sphere_in_water_um2_per_um3": {"400 to 700 nm": 12, "700 to 1350 nm": 3.0}, "mean_interband_ε2_from_800_to_2500_nm": 62}, "ground_state": {"method": "r²SCAN", "program": "dft", "energy_above_hull_meV_per_atom": 0, "magnetic_order": "none"}, "notes_on_the_results": {"notes": ["With the transitions between bands, the lowest plasmon lies at 10.26 eV, where the mean ε₁ rises through zero and ε₂, with the free electrons' part, is 2.0.", "The mean ε₂ of the transitions between bands is already over 1 at 0.3 eV, the lowest energy that is looked at, so no onset is given. A clear window, in which it stays under 1 just above the plasmon, is looked for only where the plasmon lies under 5 eV.", "The absorption of a small sphere of it in water has no strong, clear peak between 0.5 and 5 eV, but rises to 57 μm² per μm³ by 5 eV. The sphere's plasmon needs ε₁ near −3.5 and a small ε₂.", "From 0.86 eV to 0.96 eV, ε₁ is negative for one polarisation and positive for another, and that is the widest of several such stretches. But to count as hyperbolic it has to be larger in size than ε₂ in both, and no such range is 0.05 eV wide. Within that stretch it comes nearest at 0.92 eV, where ε is −12 + 61i across c and 1.7 + 77i along c."]}, "run_times": {"this_property": ["r²SCAN single point with independent-particle optics (12 atoms, 320 k-points, 236 bands, k·p interpolation between the k-points): 2.5 min on 4 vCPUs (AMD EPYC)."]}}